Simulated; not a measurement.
{"formula": "CH8BeF4LiNO", "space_group": "P2_1/c", "property": "orbital make-up of the electronic states", "method": {"name": "r²SCAN+rVV10, with Löwdin's projections of the states", "program": "our DFT code", "known_error": "In our tests on 61 crystals, our DFT code and VASP agreed within 0.05 eV on a centre and 1 point on a share nine times in ten, but another choice of orbitals often changes a share by 10 to 60% of itself, and typically moves a centre by 0.1 eV, or by 0.3 for an early metal's d and 0.7 for a metal's p."}, "notes": ["Our DFT code projects the states on free atoms' orbitals, made orthogonal by Löwdin's method, and our own script averages over energy, so counts and shares are approximate.", "A shell's centre is the mean energy of the middle 80% of its filled states, over all its element's atoms, and its marks are the means around their 10% and 90% points. Its count includes its share of the bonds, so a formally empty shell has one too.", "Energies are from the valence-band top, and states are counted down to −12 eV. A shell may have gaps between its marks, so its centre is a mean and needn't be a level. Weight in a distant band can pull a mark far out, and the centre too.", "The shares of the highest filled and the lowest empty state are means over any states that are degenerate with them. Those within 0.3 eV can differ, since a flatter band nearby can outweigh that state.", "The remaining notes are on the crystal's structure and ground state.", "The gap in r²SCAN+rVV10 is typically 20 to 30% too narrow, by our tests."], "caution": "Some of these results are doubtful; see the notes after them.", "values": {"filled_shells": {"C 2p": {"electrons_per_atom": 3.2, "centre_eV": -3.68, "lower_mark_eV": -6.5, "upper_mark_eV": -2.4}, "O 2p": {"electrons_per_atom": 5.1, "centre_eV": -2.3, "lower_mark_eV": -6.2, "upper_mark_eV": 0.0}, "N 2p": {"electrons_per_atom": 4.1, "centre_eV": -6.24, "lower_mark_eV": -8.8, "upper_mark_eV": -3.0}, "H 1s": {"electrons_per_atom": 0.6, "centre_eV": -5.41, "lower_mark_eV": -10.3, "upper_mark_eV": -2.6}, "F 2p": {"electrons_per_atom": 5.7, "centre_eV": -2.46, "lower_mark_eV": -4.1, "upper_mark_eV": -1.4}}, "shares_within_0.3_eV_of_the_valence_band_top_percent": {"O 2p": 97, "F 2p": 1, "C 2p": 1, "the rest": 1}, "shares_within_0.3_eV_of_the_conduction_band_bottom_percent": {"H 1s": 43, "C 2p": 3, "N 2p": 2, "O 2p": 1, "F 2p": 1, "the rest": 50}, "shares_of_the_highest_filled_state_percent": {"O 2p": 97, "F 2p": 1, "the rest": 1}, "shares_of_the_lowest_empty_state_percent": {"H 1s": 42, "C 2p": 3, "N 2p": 2, "O 2p": 1, "F 2p": 1, "the rest": 52}}, "structure": {"cell": {"a": 12.166, "b": 4.717, "c": 9.889, "beta": 98.98}, "sites": [["Li", "4e", 0.0058, 0.1737, 0.3502], ["Be", "4e", 0.1295, 0.1724, 0.1172], ["C", "4e", 0.3412, 0.7347, 0.485], ["O", "4e", 0.4573, 0.2286, 0.2824], ["N", "4e", 0.235, 0.7338, 0.3879], ["H", "4e", 0.17, 0.7321, 0.4428], ["H", "4e", 0.2281, 0.5867, 0.8285], ["H", "4e", 0.2284, 0.5582, 0.325], ["H", "4e", 0.3403, 0.5856, 0.0536], ["H", "4e", 0.3476, 0.538, 0.543], ["H", "4e", 0.3771, 0.2399, 0.2544], ["H", "4e", 0.4109, 0.7531, 0.4289], ["H", "4e", 0.4872, 0.086, 0.7599], ["F", "4e", 0.026, 0.2086, 0.6755], ["F", "4e", 0.1199, 0.655, 0.6122], ["F", "4e", 0.1325, 0.2149, 0.4734], ["F", "4e", 0.2353, 0.2517, 0.7209]], "relaxed_in": "r²SCAN+rVV10", "starting_structure": "a measured one from the Crystallography Open Database"}, "ground_state": {"method": "r²SCAN+rVV10", "program": "our DFT code", "energy_above_hull_meV_per_atom": 34, "magnetic_order": "none"}, "notes_on_the_results": {"notes": ["What a shell has below the lowest energy that is counted, as in the 2s bands of N, O and F, is left out, so its count can be short. That limit may run through a band here, so the marks and centres of H 1s may depend on it.", "The rest of the states lies in shells that aren't named, such as most elements' outer s, or in no orbital, as between the atoms. At the conduction-band bottom it is so large that the named shells are a poor description. Most metals' empty p shells aren't projected on, so their neighbours' counts and shares take in part of that weight.", "The remaining notes are on the crystal's structure and ground state.", "Its volume ends 6% smaller than in the measured structure from which it began. The calculation leaves out thermal and zero-point expansion."]}, "run_times": {"this_property": ["Our DFT code, r²SCAN+rVV10 single point with density of states (68 atoms, 54 k-points, 360-point k-mesh for the density of states): 1.9 min on 16 vCPUs (AMD EPYC)."]}}